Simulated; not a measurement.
{"formula": "VSbO2", "space_group": "C2/m", "property": "magnetic moments under pressure", "method": {"name": "r²SCAN+U (U = 1 eV on V), from cells of slightly less and more volume with the shape and atoms relaxed, at 0 K", "program": "dft", "known_error": "In our tests of r²SCAN on three strongly magnetic metals, the net moment's fall with pressure was within 12% of the measured one in two of them, but three times too small in YFe₂, and in 29 crystals whose d ln m/d ln V was 1 or more, another meta-GGA found no magnetic order in half, and typically differed by a factor of two in the rest."}, "notes": ["The values leave out spin–orbit coupling.", "The remaining notes are on the crystal's structure and ground state.", "r²SCAN+U can choose the wrong magnetic order, or give one to a crystal that really has none.", "With a U, an order of the d orbitals can distort a crystal far more than it really does."], "caution": "The crystal's structure or ground state is in some doubt; see the notes after the results.", "values": {"log_moment_slope_with_log_volume": -0.23, "hydrostatic_bulk_modulus_GPa": 140}, "structure": {"cell": {"a": 5.568, "b": 3.063, "c": 6.753, "beta": 106.02}, "sites": [["V", "2a", 0, 0, 0], ["Sb", "2d", 0, 0.5, 0.5], ["O", "4i", 0.3868, 0, 0.1541]], "relaxed_in": "r²SCAN+U (U = 1 eV on V)", "starting_structure": "a calculated one from the Alexandria database"}, "ground_state": {"method": "r²SCAN+U", "program": "dft", "energy_above_hull_meV_per_atom": 183, "magnetic_order": "ferromagnetic", "kind_of_order_is_decided_in_this_method": false}, "notes_on_the_results": {"notes": ["With 2% less and more volume (steps of 0.02 in ln V), and the shape and atoms relaxed, in the same magnetic order, the pressure changes by +2.92 and −2.66 GPa, which is a bulk modulus of 140 GPa. Each 1% of volume changes a by 0.39%, b by 0.35% and c by 0.25%, and the angles too.", "The integral of the spin density's size, which is 0.57 μB per atom, changes by +0.46% when squeezed and by −0.45% when stretched, so d ln m/d ln V is −0.23. The net moment changes by +0.019 and −0.019 μB per formula unit.", "The remaining notes are on the crystal's structure and ground state.", "The crystal's relaxation began in space group R-3m with 4 atoms in the primitive cell, and didn't keep that symmetry.", "The magnetic order is undecided, since the lowest states are too close to rank with confidence.", "The crystal comes out as a metal with its U, which suits insulators: a U favours moments, and an order of charges or orbitals that would open a gap can be missed."]}, "run_times": {"this_property": ["r²SCAN+U relaxation in a fixed cell, 9 runs (4 atoms, 4,320 k-points, spin-polarised): from 31 s (3 steps) to 62 s (4 steps) on 16 vCPUs (AMD EPYC), summing to 6.7 min."]}}